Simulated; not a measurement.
{"formula": "Rb4RhSCl12", "space_group": "P4/mmm", "property": "band gap", "method": {"name": "HSE06, without phonons or spin–orbit coupling", "program": "dft", "known_error": "In our one test on a magnet of a 4d or 5d metal HSE06's gap was about 2 eV wider than the measured one, and in 44 magnetic insulators of 3d metals it missed by 0.7 eV on average."}, "notes": ["An atomic sphere holds only a third to three quarters of a 4d or 5d ion's spin.", "The remaining notes are on the crystal's structure and ground state.", "Without a U, r²SCAN+rVV10 can turn an insulating oxide or halide with moments into a metal.", "r²SCAN+rVV10 can give a metal moments that are too large, or that the real one lacks, and can choose the wrong order."], "caution": "The crystal's structure or ground state is in some doubt; see the notes after the results.", "structure": {"cell": {"a": 6.85, "c": 9.985}, "sites": [["Rb", "4i", 0, 0.5, 0.2516], ["Rh", "1a", 0, 0, 0], ["S", "1d", 0.5, 0.5, 0.5], ["Cl", "2g", 0, 0, 0.2356], ["Cl", "2h", 0.5, 0.5, 0.2668], ["Cl", "4j", 0.2391, 0.2391, 0], ["Cl", "4k", 0.2605, 0.2605, 0.5]], "relaxed_in": "r²SCAN+rVV10", "starting_structure": "a guess, made by putting other elements into another crystal's structure, and relaxing or resizing it with learned potentials"}, "values": {"band_gap_eV": 0.71, "gap_type": null, "least_direct_gap_eV": null, "sizes_of_the_largest_moments_within_atomic_spheres_μB": {"Rh": 0.69}}, "ground_state": {"method": "r²SCAN+rVV10", "program": "dft", "energy_above_hull_meV_per_atom": 1, "band_gap_eV": 0.0, "magnetic_order": "antiferromagnetic"}, "notes_on_the_results": {"notes": ["Whether the gap is direct is left open, since the calculated cell, of 36 atoms, is nearly 8 copies of a smaller one, whose bands it folds together.", "The structure was relaxed as a metal's, since r²SCAN+rVV10 leaves it no gap.", "The remaining notes are on the crystal's structure and ground state.", "The Rh ions lie on a symmetry axis and, by a rough count from the net moment, may have their d level partly filled. Uniform strains that split it led to no clearly lower state, but no run started from a Jahn–Teller distortion that alternates from ion to ion. So r²SCAN+rVV10 could have missed a gap that needs such a distortion, or an order of the orbitals or charges.", "The ground state's Fermi level lies about 0.1 eV below a gap of about 1.5 eV, with 2 holes between them for every 36 atoms.", "The ground state leaves out spin–orbit coupling, which is strong on Rh, and can change or remove the moments, and with them the order and any gap."]}, "run_times": {"this_property": ["HSE06 single point with band energies, 3 runs (36 atoms, 8 k-points, bands at 3 k-points, spin-polarised): 77 s to 2.2 min each on 32 vCPUs (Intel Xeon), summing to 5.2 min.", "PBEsol+U single point, 6 runs (36 atoms, 4 k-points, spin-polarised): 27 to 49 s each on 4 vCPUs (Intel Xeon), summing to 3.8 min.", "PBEsol+U search for the lowest filling of the orbitals (36 atoms, 4 k-points, spin-polarised, light settings): 19 min on 4 vCPUs (Intel Xeon).", "Together these used 4.3 vCPU-hours."]}}